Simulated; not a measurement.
{"formula": "KHC2O4", "space_group": "P2_1/c", "property": "band gap", "method": {"name": "HSE06, without phonons or spin–orbit coupling, but for the values that name the coupling", "program": "dft"}, "notes": ["HSE06's band edges were sought on its k-mesh, at points where the ground state's bands lie at or near their edges, and where its own levels pointed to a narrower gap. So a place that symmetry doesn't fix is usually taken from those bands, and is only rough.", "Coordinates of k are in the reciprocal axes of the conventional cell."], "structure": {"cell": {"a": 4.243, "b": 12.938, "c": 7.086, "beta": 98.37}, "sites": [["K", "4e", 0.2145, 0.0666, 0.2623], ["H", "4e", 0.1411, 0.7243, 0.9818], ["C", "4e", 0.3052, 0.155, 0.7189], ["C", "4e", 0.4125, 0.6748, 0.6198], ["O", "4e", 0.1359, 0.2326, 0.6657], ["O", "4e", 0.2709, 0.6025, 0.5348], ["O", "4e", 0.2713, 0.0652, 0.6572], ["O", "4e", 0.3437, 0.7277, 0.0864]], "relaxed_in": "r²SCAN+rVV10", "starting_structure": "a calculated one from the Materials Project"}, "values": {"band_gap_eV": 4.67, "gap_type": "indirect", "valence_top_at": "near k = (0.38, 0, 0.3)", "conduction_bottom_at": "Γ", "least_direct_gap_eV": 4.74, "least_direct_gap_at": "Γ", "band_gap_with_spin_orbit_eV": 4.67}, "ground_state": {"method": "r²SCAN+rVV10", "program": "dft", "energy_above_hull_meV_per_atom": 82, "band_gap_eV": 3.35, "magnetic_order": "none"}, "notes_on_the_results": {"notes": ["Spin–orbit coupling doesn't change the gap in r²SCAN on this structure, and so is taken not to change HSE06's."], "on_the_method": {"known_error": "In our tests on crystals other than halides to which it gave 4 to 6 eV, HSE06 missed 14 measured band gaps by 0.4 eV on average, nearly always too narrow, and 28 edges of absorption by as much, either way."}}, "run_times": {"this_property": ["HSE06 single point with band energies (32 atoms, 18 k-points, bands at 8 k-points): 30 s on 16 vCPUs (AMD EPYC).", "r²SCAN single point (32 atoms, 36 k-points): 17 s on 4 vCPUs (AMD EPYC).", "r²SCAN single point (32 atoms, 108 k-points): 13 s on 16 vCPUs (AMD EPYC).", "r²SCAN single point with band energies, 3 runs (32 atoms, 36 k-points): from 8 s (bands at 10 k-points) to 18 s (bands at 93 k-points) on 16 vCPUs (AMD EPYC), summing to 36 s.", "r²SCAN+SOC single point with band energies (32 atoms, 36 k-points, with a search for the band edges over many further k-points): 34 s on 16 vCPUs (AMD EPYC).", "Together these used 31 vCPU-minutes.", "Of these, the runs added for a study of the band edges with spin–orbit coupling (methods run: r²SCAN, r²SCAN+SOC) used 23 vCPU-minutes.", "A calculation may also rest on runs that weren't added for it."]}}